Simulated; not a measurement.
{"formula": "Y2MgNiO6", "space_group": "R-3", "property": "Bader charges", "method": {"name": "r²SCAN+U (U = 2.4 eV on Ni), with Bader's analysis of the density", "program": "our DFT code", "known_error": "In our tests on over 100 crystals, our DFT code's and VASP's mean charges of an element differed by 0.01 e in the median, and by about 0.3 e at most, in perchlorates, where our DFT code's match a calculation with all the electrons."}, "notes": ["A Bader charge is not an oxidation state: in a salt it's usually smaller, and in an alloy it also counts how the atoms share the space.", "Our own script averages the atoms' charges, and gives any maximum of the density on a bond between two like atoms of a non-metal or metalloid to those atoms.", "The remaining notes are on the crystal's structure and ground state.", "In a compound of low-spin Fe, Co or Ni without moments, the gap in r²SCAN+U can be too wide as well as too narrow."], "structure": {"cell": {"a": 5.397, "c": 12.59}, "sites": [["Y", "6c", 0, 0, 0.2573], ["Mg", "3a", 0, 0, 0], ["Ni", "3b", 0, 0, 0.5], ["O", "18f", 0.0209, 0.4244, 0.2501]], "relaxed_in": "r²SCAN+U (U = 2.4 eV on Ni)", "starting_structure": "a calculated one from the Alexandria database"}, "values": {"mean_charges_e": {"Y": 2.24, "Mg": 1.75, "Ni": 1.57, "O": -1.3}, "mean_basin_volumes_Å3": {"Y": 12.3, "Mg": 4.2, "Ni": 6.3, "O": 11.8}}, "ground_state": {"method": "r²SCAN+U", "program": "our DFT code", "energy_above_hull_meV_per_atom": 53, "magnetic_order": "none"}, "run_times": {"this_property": ["Our DFT code, r²SCAN+U single point with Bader charges (10 atoms, 7×7×7 k-mesh): 16 s on 4 vCPUs (Intel Xeon)."]}}